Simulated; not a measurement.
{"formula": "Ba2CaBiO6", "space_group": "R-3", "property": "relaxed structure and formation energy", "method": {"name": "r²SCAN", "program": "dft", "known_error": "On oxides and halides in our tests, it missed measured formation enthalpies by 0.07 eV per atom and volumes by 1% on average. Its competing phases and elements may have used any of our builds. Put on one zero, their energies agreed within 0.13 meV per atom in nine of ten, but about one magnetic run in fifty ended in another state."}, "notes": ["A learned potential took the relaxation's first steps, and DFT finished it. No distortion of lower symmetry was looked for, except any that an order of spins or orbitals brings, so the crystal may be unstable against one.", "The values with spin–orbit coupling rest on a further run, with no atom moved and the spins started along c. All the others leave it out. In our tests on four compounds of Pb, formation energies lay 0.12 eV per atom below measured enthalpies on average without the coupling, and 0.03 below with it.", "The hull is built from a list of measured and predicted phases of these elements, in the same method. Most of those were relaxed by a learned potential and then loosely by DFT, which in a few left the potential's cell as it was.", "Without spin–orbit coupling, which lowers free atoms of Tl, Pb, Bi and Po, the cohesive energy is too high.", "The states at the Fermi level are averaged over about 0.1 eV.", "The formation energy is relative to bcc Ba, fcc Ca, rhombohedral Bi and O₂ molecules.", "r²SCAN can give a metal moments that are too large, or that the real one lacks, and can choose the wrong order."], "caution": "Some of these results are doubtful; see the notes after them.", "values": {"formation_energy_eV_per_atom": -2.247, "energy_above_hull_meV_per_atom": 69, "cohesive_energy_eV_per_atom": 4.8, "band_gap_eV": 0.0, "states_at_fermi_level_per_eV_per_atom": 0.6, "unenhanced_sommerfeld_coefficient_mJ_per_K2_per_mol_of_atoms": 1.4, "density_g_per_cm3": 6.36, "volume_Å3_per_atom": 16.17, "magnetic_order": "ferromagnetic", "kind_of_order_is_decided_in_this_method": false, "net_moment_μB_per_formula_unit": 1.0, "formation_energy_with_spin_orbit_eV_per_atom": -2.201, "band_gap_with_spin_orbit_eV": 0.0, "states_at_fermi_level_with_spin_orbit_per_eV_per_atom": 0.6, "dimensions_of_bonding": 3, "is_polar": false, "nearest_neighbours_Å": {"Bi–O": 2.09, "Ca–O": 2.28, "Ba–O": 2.76}, "neighbours": {"Ba": "12 O at 2.76 to 3.40 Å [distorted BaO₁₂ cuboctahedron]", "Ca": "6 O at 2.28 Å [CaO₆ octahedron]", "Bi": "6 O at 2.09 Å [BiO₆ octahedron]", "O": "1 Bi at 2.09 Å, 1 Ca at 2.28 Å and 4 Ba at 2.76 to 3.40 Å"}, "shortest_distances_of_other_pairs_Å": {"Ba–Bi": 3.69, "Ba–Ca": 3.71}, "lowest_mixture_of_other_formulas": [{"formula": "Ba3CaBi2O9", "space_group": "Immm", "share_of_atoms": 0.75, "formation_energy_eV_per_atom": -2.241, "structure_is_from": "the Materials Project"}, {"formula": "BaO2", "space_group": "I4/mmm", "share_of_atoms": 0.15, "formation_energy_eV_per_atom": -2.087, "structure_is_from": "the Materials Project"}, {"formula": "CaO", "space_group": "Fm-3m", "share_of_atoms": 0.1, "formation_energy_eV_per_atom": -3.219, "structure_is_from": "the Materials Project"}], "energy_above_that_mixture_meV_per_atom": 69}, "structure": {"cell": {"a": 6.154, "c": 14.79}, "sites": [["Ba", "6c", 0, 0, 0.2508], ["Ca", "3a", 0, 0, 0], ["Bi", "3b", 0, 0, 0.5], ["O", "18f", 0.017, 0.4559, 0.2472]], "relaxed_in": "r²SCAN", "before_relaxation": {"source": "a calculated one from the Open Quantum Materials Database", "space_group": "R-3", "cell": {"a": 6.166, "c": 14.813}, "sites": [["Ba", "6c", 0, 0, 0.2513], ["Ca", "3a", 0, 0, 0], ["Bi", "3b", 0, 0, 0.5], ["O", "18f", 0.0154, 0.4515, 0.2478]]}}, "notes_on_the_results": {"notes": ["Through its 12 O, Ba shares faces with 6 Ba, 4 Ca and 4 Bi, and corners with 12 Ba. Through its 6 O, Ca shares faces with 8 Ba, and corners with 6 Bi. Through its 6 O, Bi shares faces with 8 Ba, and corners with 6 Ca.", "Another structure of this formula, one from the Materials Project in space group Fm-3m, lies 9 meV per atom above the crystal.", "The magnetic order is undecided, since the lowest states are too close to rank with confidence.", "The crystal's carriers and moments are those of holes in its anions' p bands. A functional without exact exchange spreads such holes too far, and so can a hybrid on the same symmetric structure. A real crystal would probably trap them, on single anions or in bonds between two, and not be a magnetic metal."]}, "run_times": {"relaxation_and_ground_state": ["The learned potential PET-MAD, first guess at the structure, which DFT may not use (10 atoms): 13 s on 4 vCPUs (AMD EPYC).", "r²SCAN single point, 4 runs (10 atoms): from 9 s (4×4×4 k-mesh, spin-polarised) to 30 s (6×6×6 k-mesh, spin-polarised, light settings) on 4 vCPUs (Intel Xeon), summing to 68 s.", "r²SCAN single point, 9 runs (spin-polarised): from 9 s (20 atoms, 108 k-points, light settings) to 38 s (20 atoms, 256 k-points) on 16 vCPUs, summing to 2.2 min.", "r²SCAN relaxation, 4 runs (spin-polarised): from 11 s (10 atoms, 6×6×6 k-mesh, 5 steps) to 72 s (20 atoms, 256 k-points, 6 steps) on 16 vCPUs, summing to 3.3 min.", "r²SCAN single point with band energies, 2 runs (10 atoms, 8×8×8 k-mesh, spin-polarised): 14 s (bands at 25 k-points) and 25 s (bands at 246 k-points) on 16 vCPUs (AMD EPYC).", "r²SCAN single point with density of states (10 atoms, 5×5×5 k-mesh, 10×10×10 k-mesh for the density of states, spin-polarised): 21 s on 16 vCPUs (Intel Xeon).", "r²SCAN+SOC single point with density of states (10 atoms, 5×5×5 k-mesh, 10×10×10 k-mesh for the density of states): 47 s on 16 vCPUs (Intel Xeon).", "Together these used 2.0 vCPU-hours."]}}